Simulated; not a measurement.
{"formula": "GdS2", "space_group": "P2_1/c", "property": "band gap and magnetic moments under pressure", "method": {"name": "r²SCAN, from cells of slightly less and more volume with the shape and atoms relaxed, at 0 K", "program": "dft", "known_error": "In our tests of r²SCAN on nine mostly stiff crystals without moments, the gap's dE/d ln V was on average 1.0 eV from the measured one and its dE/dP 7 meV per GPa, though a soft crystal's error per GPa can be many times that, and those tests say nothing of a magnet's slopes."}, "notes": ["The remaining notes are on the crystal's structure and ground state.", "r²SCAN can choose the wrong magnetic order, or give one to a crystal that really has none."], "structure": {"cell": {"a": 7.956, "b": 3.952, "c": 7.915, "beta": 90.15}, "sites": [["Gd", "4e", 0.2243, 0.2112, 0.3706], ["S", "4e", 0.1321, 0.7377, 0.1257], ["S", "4e", 0.4967, 0.6584, 0.3906]], "relaxed_in": "r²SCAN", "starting_structure": "a calculated one from the Materials Project"}, "values": {"gap_slope_with_pressure_meV_per_GPa": -51.7, "gap_slope_with_log_volume_eV": 4.24, "least_direct_gap_slope_with_log_volume_eV": 3.55, "log_moment_slope_with_log_volume": 0.02, "hydrostatic_bulk_modulus_GPa": 82.0}, "ground_state": {"method": "r²SCAN", "program": "dft", "energy_above_hull_meV_per_atom": 5, "band_gap_eV": 0.73, "magnetic_order": "antiferromagnetic"}, "notes_on_the_results": {"notes": ["With 2% less and more volume (steps of 0.02 in ln V), and the shape and atoms relaxed, in the same magnetic order, the pressure changes by +1.72 and −1.56 GPa, which is a bulk modulus of 82.0 GPa. Each 1% of volume changes a by 0.25%, b by 0.36% and c by 0.39%, and the angles too.", "The r²SCAN gap changes by −86 meV when squeezed and by +83 meV when stretched, so dE/d ln V is 4.24 eV and dE/dP is −51.7 meV per GPa.", "The least direct gap changes by −72 meV when squeezed and by +71 meV when stretched, so its dE/d ln V is 3.55 eV and its dE/dP is −43.4 meV per GPa.", "The integral of the spin density's size, which is 2.38 μB per atom, changes by −0.03% when squeezed and by +0.03% when stretched, so d ln m/d ln V is 0.02.", "The remaining notes are on the crystal's structure and ground state.", "At its size, the gap in r²SCAN is typically 20 to 40% too narrow, by our tests, and can be under half the real one."]}, "run_times": {"this_property": ["r²SCAN relaxation in a fixed cell, 7 runs (12 atoms, 168 k-points, spin-polarised): from 38 s (3 steps) to 77 s (4 steps) on 16 vCPUs (AMD EPYC), summing to 7.1 min.", "r²SCAN single point with band energies, 3 runs (12 atoms, 168 k-points, bands at 46 k-points, spin-polarised): 25 to 27 s each on 16 vCPUs (AMD EPYC), summing to 79 s.", "Together these used 2.2 vCPU-hours."]}}